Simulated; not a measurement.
{"title": "Next cycle's ligand exchange, on β-Si₃N₄(0001) with 6.0 NH₂ and 6.0 NH per nm²: first GaMe₃ binds at N–H and loses Me as CH₄; then NH₃ replaces the grafted group's Me with NH₂, releasing CH₄ (twice); and in this step Ti(NMe₂)₄ binds at the grafted group's N–H and loses NMe₂ as HNMe₂", "sort": "next cycle's ligand exchange", "process": "Steps of this sort occur in a precursor's half-cycle of atomic layer deposition. These molecules and this surface are one of many combinations that were calculated for comparison, and need not be a working process.", "equation": "Ga–N–H* + Ti(NMe₂)₄ → Ga–N–Ti(NMe₂)₃* + HNMe₂", "notation": "A star marks what is bound to the surface. The atoms before a grafted atom count the surface's hydrogens that its ligands have taken, and it may be bonded to more. Me is methyl and NMe₂ is dimethylamido.", "surface": "β-Si₃N₄(0001) with 6.0 NH₂ and 6.0 NH per nm², carrying the product of N–H* + GaMe₃ → N–GaMe₂* + CH₄, and then of N–GaMe₂* + NH₃ → N–GaMe(NH₂)* + CH₄, and then of N–GaMe(NH₂)* + NH₃ → N–Ga(NH₂)₂* + CH₄. Its Ga atom is bonded to one N and one NH₂ of the face's own", "molecules": ["GaMe₃, trimethylgallium (TMGa)", "NH₃, ammonia", "Ti(NMe₂)₄, tetrakis(dimethylamido)titanium (TDMAT)", "HNMe₂, dimethylamine"], "series": [{"series": "on β-Si₃N₄(0001) with 6.0 NH₂ and 6.0 NH per nm²: first GaMe₃ binds at N–H and loses Me as CH₄; then NH₃ replaces the grafted group's Me with NH₂, releasing CH₄ (twice); and in this step TiL₄ binds at the grafted group's N–H and loses L as HL", "what_changes": "the ligand L", "here": "NMe₂"}, {"series": "on β-Si₃N₄(0001) with 6.0 NH₂ and 6.0 NH per nm², at a grafted M–NH₂: Ti(NMe₂)₄ binds at N–H and loses NMe₂ as HNMe₂", "what_changes": "the hydroxide or amide that is grafted beneath", "here": "Ga(NH₂)₂"}], "method": {"slab": "The slab was cut from the bulk crystal, with five atomic planes. Its lowest layers are held at the bulk's places, and their cut bonds are capped with H. Its top was annealed with the learned potential PET-MAD-S 1.6, and r²SCAN+rVV10 then chose among several forms. The cell has r²SCAN+rVV10's own lattice constants. The crystal's own narrow channels run straight through the slab, to its held back. For this record DFT relaxed all but the 60 held atoms of the slab's 165 (GaSi₄₅N₇₁H₄₈), in a periodic cell of 13.16 by 13.16 Å at 120° (1.50 nm²) that is 30 Å high. Any DFT that went into making the slab beforehand, as for its lattice constants, was done in our DFT code, another plane-wave PAW code.", "dft": "Plane-wave PAW DFT in VASP 6.6.1, with a cutoff of 500 eV, the Γ point alone, Gaussian smearing of 0.01 eV and a dipole correction. Each gas is one molecule in a box, at the same cutoff. The PAW datasets are VASP's C_GW_new, Ga_d, H_GW, N_GW_new, Si and Ti_sv_GW, whose projectors are applied in real space on slabs. Structures were converged on r²SCAN+rVV10's own forces, to 0.03 eV/Å unless a doubt says otherwise, by our optimiser, in which a learned potential only chooses the next point. Each energy is then a single point from a fresh start, with its total moment held at a whole number. Where a closed shell on a slab had orbitals that polarise easily, or a narrow gap, a start with opposed moments was tried too, and a triplet if that won, if the gap was narrow or, in r²SCAN+rVV10, if one atom had filled and empty levels close together. A molecule with a small gap was tried at other total moments. Other methods began from r²SCAN+rVV10's moments, and on a slab kept an open shell's total. The lowest state is given, and that search can miss a lower one. The values in HSE06-D3(BJ), rev-vdW-DF2 and RPBE are such single points on r²SCAN+rVV10's structures, and not those methods' own minima or saddles. RPBE has no dispersion term, so can put a state that dispersion binds, as it does a large adsorbed molecule, far too high. Short launches in RPBE start each run, seed its spins, and print the charges of r²SCAN+rVV10's orbitals, which they then hold still. Their energies and forces, of which VASP can warn, aren't used.", "search": "Paths were searched with the potential PET-MAD (PET-MAD-S 1.6, learned from r²SCAN without spin), with D3(BJ) added. From 6 choices of reacting atoms it relaxed 223 poses with the bonds half made, tried to climb from 32 of them to saddles, and drove the bonds from 20 other starts, and found 40 paths, repeats included. The choices were of these sorts: at an NH₂ bonded to one Ga, with that group's own hydrogen; at an NH₂ bonded to one Ga, with the proton of a neighbour, an NH₂ bonded to one Ga. A second learned potential made 192 further searches for saddles and relaxed 200 poses of the adsorbed gas. The path that is given began as the second potential's proposal. 7 of the lowest paths were then tried in DFT. The record gives one that runs downhill from the gas if there is one, and otherwise the lowest, preferring those without side reactions. Each saddle has a negative curvature in DFT, and was followed down on both sides. A lower path, or another reaction altogether, may exist. Any barrier between the gas and the path's start wasn't searched for in DFT.", "zero_point_terms": "They are harmonic, from the vibrations of 20 atoms at and around the reacting bonds, with all the others held. Each is for r²SCAN+rVV10's own states, and needn't suit a method whose value is between others. None is given for a value whose free molecule isn't wholly among those atoms. DFT's are from central differences of 0.03 Å, which soften the turning of an X–H, so that a free H₂'s or HF's reads up to about 200i cm⁻¹. "}, "known_errors": ["This sort of step missed our check against measurements. Against 4 measured apparent activation energies, of silanes with silica's OH and of water with Al–CH₃, with zero-point terms added, r²SCAN+rVV10 was off by 0.27 eV on average (31% of their mean size), and too low in 2. On the same structures the error was 0.26 eV (30%) in HSE06-D3(BJ), 0.28 eV (33%) in rev-vdW-DF2, 0.48 eV (56%) in RPBE. Of 5 differences over 0.3 eV between those cases, r²SCAN+rVV10 had the right sign in 3, and was off by 0.45 eV (55%) on average. One reference was measured in supercritical CO₂, and one is our slope through two measured rates. No barrier of a metal precursor, or on a nitride, was checked. As a rough test of energies, one molecule's ligand exchanges in r²SCAN+rVV10 released this share of a whole cycle's measured heat, which includes the film's condensation: 72% for Al₂O₃. These checks, and any counts of repeated searches, are from calculations in our DFT code, another code. On our DFT code's structures for 81 cases, VASP's barriers and energies differed from that code's by a mean 0.016 eV in r²SCAN+rVV10 (1.4% of their mean size), by 0.009 eV or less in HSE06-D3(BJ) and RPBE (under 1%), and by 0.031 eV in rev-vdW-DF2 (3%). In the 38 quickest of 64 cases that were repeated whole, r²SCAN+rVV10's values differed by a median 0.013 eV (1%). But three of those searches ended with another path or site, and had values up to fourfold, or 1.5 eV, apart.", "In 97 random steps of this kind, searched with one potential, a second search with twice the tries found a path more than 0.1 eV lower, or one with no barrier, in 16, where barriers averaged 0.9 eV. Three slower ones hadn't ended, and neither search can find a mechanism that wasn't among its routes.", "In our DFT code, a finer k-mesh moved barriers and reaction energies by under 0.01 eV on average (under 1%), and by 0.17 eV at most.", "Energies are electronic ones, extrapolated to no smearing, with no zero-point, thermal or entropy terms and no spin–orbit coupling. They hold for this slab and coverage, and the slab's size wasn't varied for this case."], "reacting_bonds": {"site_and_mechanism": "at an NH₂ bonded to one Ga, with the proton of a neighbour, an NH₂ bonded to one Ga", "bonds_to_form": ["H164–N168", "Ti166–N158"], "bonds_to_break": ["N162–H164"], "pairs_that_the_search_drew_together": ["H160–N162"], "bonds_free_to_break_or_stay": ["Ti166–N168", "N158–H160"]}, "outcome": "One saddle was found on the path.", "values": [{"quantity": "barrier", "definition": "The energy of the saddle less that of the adsorbed complex. The path itself starts 0.26 eV above the latter, and no barrier between those two was calculated.", "eV": {"r²SCAN+rVV10": 0.78, "HSE06-D3(BJ)": 0.85, "rev-vdW-DF2": 0.76, "RPBE": 0.86}, "agreement": "The slab's 3 methods with dispersion span 0.09 eV, or 12% of r²SCAN+rVV10's value.", "zero_point_term_to_add_eV": {"r²SCAN+rVV10": -0.13}}, {"quantity": "saddle's energy from the gas", "definition": "The energy of the saddle less that of the reactants apart. It's negative where the saddle lies below the gas's level.", "eV": {"r²SCAN+rVV10": -0.16, "HSE06-D3(BJ)": -0.04, "rev-vdW-DF2": 0.03, "RPBE": 1.79}, "agreement": "The slab's 3 methods with dispersion lie on both sides of zero, and span 0.19 eV, or 119% of r²SCAN+rVV10's value. RPBE, without dispersion, has the opposite sign to r²SCAN+rVV10."}, {"quantity": "reverse barrier", "definition": "The energy of the saddle less that of the path's end.", "eV": {"r²SCAN+rVV10": 0.51, "HSE06-D3(BJ)": 0.59, "rev-vdW-DF2": 0.5, "RPBE": 0.72}, "agreement": "The slab's 3 methods with dispersion span 0.09 eV, or 18% of r²SCAN+rVV10's value.", "zero_point_term_to_add_eV": {"r²SCAN+rVV10": -0.12}}, {"quantity": "largest rise", "definition": "Each method's own largest rise from one state to a later one, between the reactants and the products, among the states that it calculated. In r²SCAN+rVV10 it's from the adsorbed complex to the saddle.", "eV": {"r²SCAN+rVV10": 0.78, "HSE06-D3(BJ)": 0.85, "rev-vdW-DF2": 0.76, "RPBE": 1.79}, "agreement": "The slab's 3 methods with dispersion span 0.09 eV, or 12% of r²SCAN+rVV10's value.", "zero_point_term_to_add_eV": {"r²SCAN+rVV10": -0.13}}, {"quantity": "adsorption energy", "definition": "The energy of the adsorbed complex less that of the reactants apart. It's negative where the gas binds, before it reacts. Only places near the reacting sites were searched.", "eV": {"r²SCAN+rVV10": -0.94, "HSE06-D3(BJ)": -0.89, "rev-vdW-DF2": -0.72, "RPBE": 0.94}, "agreement": "The slab's 3 methods with dispersion agree on the sign, and span 0.22 eV, or 23% of r²SCAN+rVV10's value. RPBE, without dispersion, has the opposite sign to r²SCAN+rVV10."}, {"quantity": "reaction energy", "definition": "The energy of the products apart less that of the reactants apart. It's negative where the step releases energy. The surface after was relaxed from this path's end, and may not be in its lowest form.", "eV": {"r²SCAN+rVV10": -0.36, "HSE06-D3(BJ)": -0.39, "rev-vdW-DF2": -0.23, "RPBE": 0.47}, "agreement": "The slab's 3 methods with dispersion agree on the sign, and span 0.16 eV, or 44% of r²SCAN+rVV10's value. RPBE, without dispersion, has the opposite sign to r²SCAN+rVV10."}, {"quantity": "reaction energy to the lowest product found", "definition": "The same equation's energy, to the lowest product of a separate search over sites and conformers, which a learned potential proposed and DFT relaxed. No path to that product was calculated. This case's series take this value. Its route or site, before it relaxed: at an NH₂ on Ga, with the protons on and beside the graft free to move. In it N151 is bonded to H154, Si93 and Ga157; N158 is bonded to H161, H160, Ga157 and Ti166; H159 is bonded to N162; N162 is bonded to H159, H165, Ga157 and Ti166; Ti166 is bonded to N177, N186, N195, N158 and N162.", "eV": {"r²SCAN+rVV10": -0.76, "HSE06-D3(BJ)": -0.82, "rev-vdW-DF2": -0.55, "RPBE": 0.43}, "agreement": "The slab's 3 methods with dispersion agree on the sign, and span 0.27 eV, or 36% of r²SCAN+rVV10's value. RPBE, without dispersion, has the opposite sign to r²SCAN+rVV10."}, {"quantity": "reaction energy before anything leaves", "definition": "The energy of the path's end less that of the reactants apart.", "eV": {"r²SCAN+rVV10": -0.67, "HSE06-D3(BJ)": -0.63, "rev-vdW-DF2": -0.47, "RPBE": 1.07}, "agreement": "The slab's 3 methods with dispersion agree on the sign, and span 0.20 eV, or 30% of r²SCAN+rVV10's value. RPBE, without dispersion, has the opposite sign to r²SCAN+rVV10."}, {"quantity": "desorption energy of what leaves", "definition": "The energy of the products apart less that of the path's end. It includes the surface's relaxation afterwards, and no barrier to it was searched for.", "eV": {"r²SCAN+rVV10": 0.31, "HSE06-D3(BJ)": 0.24, "rev-vdW-DF2": 0.24, "RPBE": -0.6}, "agreement": "The slab's 3 methods with dispersion agree on the sign, and span 0.07 eV, or 23% of r²SCAN+rVV10's value. RPBE, without dispersion, has the opposite sign to r²SCAN+rVV10.", "zero_point_term_to_add_eV": {"r²SCAN+rVV10": -0.02}}], "rate_constants": {"about": "log₁₀ of rates in s⁻¹ over one saddle at one site, by harmonic transition-state theory. Each takes its method's energies, and r²SCAN+rVV10's quantum vibrations of the atoms that the zero-point terms cover, with those under 50 cm⁻¹ raised to that. The spread is that of the methods with dispersion. It isn't the whole error, since tunnelling, other paths, anharmonic motion and the other atoms' entropy are left out. None is given where a barrier is too low for the theory, or from a molecule that the method binds by under 3kT. They haven't been checked against measurements, and aren't rates of growth or etching.", "tables": [{"of": "From the adsorbed complex over the saddle. The molecule can desorb instead, so this doesn't rank gases by how readily they react.", "rates": [{"celsius": 100, "log10_per_second": {"r²SCAN+rVV10": 4.0, "HSE06-D3(BJ)": 3.1, "rev-vdW-DF2": 4.4, "RPBE": null}, "spread_in_decades": 1.3}, {"celsius": 200, "log10_per_second": {"r²SCAN+rVV10": 5.9, "HSE06-D3(BJ)": 5.1, "rev-vdW-DF2": 6.2, "RPBE": null}, "spread_in_decades": 1.1}, {"celsius": 300, "log10_per_second": {"r²SCAN+rVV10": 7.1, "HSE06-D3(BJ)": 6.5, "rev-vdW-DF2": 7.3, "RPBE": null}, "spread_in_decades": 0.8}, {"celsius": 400, "log10_per_second": {"r²SCAN+rVV10": 8.0, "HSE06-D3(BJ)": 7.5, "rev-vdW-DF2": 8.2, "RPBE": null}, "spread_in_decades": 0.7}]}, {"of": "Backwards from the path's end over the saddle. The molecule can desorb instead, so this doesn't rank gases by how readily they react.", "rates": [{"celsius": 100, "log10_per_second": {"r²SCAN+rVV10": 6.5, "HSE06-D3(BJ)": 5.3, "rev-vdW-DF2": 6.6, "RPBE": null}, "spread_in_decades": 1.3}, {"celsius": 200, "log10_per_second": {"r²SCAN+rVV10": 7.5, "HSE06-D3(BJ)": 6.7, "rev-vdW-DF2": 7.6, "RPBE": null}, "spread_in_decades": 0.9}, {"celsius": 300, "log10_per_second": {"r²SCAN+rVV10": 8.2, "HSE06-D3(BJ)": 7.5, "rev-vdW-DF2": 8.3, "RPBE": null}, "spread_in_decades": 0.8}, {"celsius": 400, "log10_per_second": {"r²SCAN+rVV10": 8.7, "HSE06-D3(BJ)": 8.1, "rev-vdW-DF2": 8.8, "RPBE": null}, "spread_in_decades": 0.7}]}]}, "notes": ["In the search for the lowest product the protons around the graft could move. So its bridging N usually keeps both its H atoms, with a neighbouring group having lost one instead, and the graft can gain a further bond to the surface. The equation shows neither.", "HSE06-D3(BJ)'s exact exchange is on VASP's coarser grid (PRECFOCK = Fast). "], "states": {"about": "All of these are r²SCAN+rVV10's, unless a key names another method. An atom's number is its place in the cell, and a bonded neighbour is any atom within about 1.3 times the sum of the covalent radii, which at a saddle can be a mere contact. Energies count from the surface before the step, with any arriving gas far away. An imaginary wavenumber is from DFT's curvature along a direction that the optimiser's model gave, so its size is roughly a lower limit. Stiff vibrations are the harmonic ones above 1300 cm⁻¹, of the atoms around the reacting bonds alone. A slab's gap and edges are those of the whole thin slab at its k-points, surface states and underside included, so they aren't the material's own. Where a molecule has no bound empty level, its LUMO is a state of its box. The dipole is the whole cell's, and is positive where its positive end is on top. Bader's charges are from VASP's smooth valence density, in basins that critic2 found, and in tests lay up to 0.23 e from those of our DFT code (about 6% of Si's, and 10% of H's). ", "in_order": [{"state": "the surface before the step", "is": "a minimum", "lengths_Å": {"N162–H164": 1.02, "H160–N162": 2.92, "N158–H160": 1.02}, "stiff_vibrations_per_cm": [1568, 1586, 3356, 3438, 3516, 3522], "bonded_neighbours_Å": {"N158": "H160 1.02, H161 1.02, Ga157 1.88", "H160": "N158 1.02", "N162": "H165 1.02, H164 1.02, Ga157 1.91", "H164": "N162 1.02"}, "bader_charges_e": {"N158": -1.46, "H160": 0.41, "N162": -1.36, "H164": 0.38}, "gap_eV": {"r²SCAN+rVV10": 3.75, "HSE06-D3(BJ)": 4.24}, "band_edges_from_the_vacuum_eV": {"r²SCAN+rVV10": {"highest_filled": -4.48, "lowest_empty": -0.74}, "HSE06-D3(BJ)": {"highest_filled": -5.11, "lowest_empty": -0.86}}, "dipole_e_Å": 0.55}, {"state": "the arriving gas", "is": "a molecule of TiC₈H₂₄N₄", "lengths_Å": {"Ti166–N168": 1.91}, "bonded_neighbours_Å": {"Ti166": "N195 1.91, N168 1.91, N177 1.91, N186 1.91", "N168": "C169 1.44, C167 1.45, Ti166 1.91"}, "bader_charges_e": {"Ti166": 2.04, "N168": -1.26}, "homo_lumo_gap_eV": {"r²SCAN+rVV10": 3.45, "HSE06-D3(BJ)": 4.54}}, {"state": "the adsorbed complex", "is": "a minimum off the path, the lowest that was found with the gas whole, which may lie at another site", "energy_eV": -0.94, "lengths_Å": {"Ti166–N168": 1.99, "Ti166–N162": 2.35, "N168–H163": 1.99}, "bonded_neighbours_Å": {"N162": "H165 1.02, H164 1.02, Ga157 1.94, Ti166 2.35", "H163": "N133 1.04", "Ti166": "N177 1.95, N195 1.96, N186 1.96, N168 1.99, N162 2.35", "N168": "C167 1.45, C169 1.45, Ti166 1.99"}, "bader_charges_e": {"N162": -1.41, "H163": 0.51, "Ti166": 2.08, "N168": -1.25, "sum over the atoms from the gas": -0.03}, "gap_eV": {"r²SCAN+rVV10": 2.71, "HSE06-D3(BJ)": 3.8}, "dipole_e_Å": 0.23, "other_bonds_since_the_reactants": "N162–Ti166 formed"}, {"state": "the path's start", "is": "a minimum", "energy_eV": -0.68, "lengths_Å": {"H164–N168": 3.01, "Ti166–N158": 2.27, "N162–H164": 1.02, "H160–N162": 3.6, "Ti166–N168": 2.1, "N158–H160": 1.01}, "other_bonds_since_the_reactants": "N151–Ga157 and N162–Ti166 formed"}, {"state": "the saddle", "is": "a saddle", "energy_eV": -0.16, "lengths_Å": {"H164–N168": 1.35, "Ti166–N158": 2.34, "N162–H164": 1.25, "H160–N162": 3.54, "Ti166–N168": 2.42, "N158–H160": 1.02}, "angles_deg": {"N162–H164–N168": 152, "Ti166–N168–H164": 65, "N168–Ti166–N158": 78, "H160–N158–Ti166": 124}, "imaginary_wavenumber_per_cm": 1041, "bonded_neighbours_Å": {"N158": "H161 1.02, H160 1.02, Ga157 1.93, Ti166 2.34", "H160": "N158 1.02", "N162": "H165 1.01, H164 1.25, Ga157 1.89, Ti166 2.17", "H164": "N162 1.25, N168 1.35", "Ti166": "N177 1.94, N195 1.95, N186 2.00, N162 2.17, N158 2.34, N168 2.42", "N168": "H164 1.35, C169 1.44, C167 1.45, Ti166 2.42"}, "bader_charges_e": {"N158": -1.4, "H160": 0.44, "N162": -1.48, "H164": 0.48, "Ti166": 2.13, "N168": -1.22}, "gap_eV": {"r²SCAN+rVV10": 2.28, "HSE06-D3(BJ)": 3.4}, "dipole_e_Å": -0.02, "other_bonds_since_the_reactants": "N162–Ti166 formed"}, {"state": "the path's end", "is": "a minimum", "energy_eV": -0.67, "lengths_Å": {"H164–N168": 1.02, "Ti166–N158": 2.37, "N162–H164": 2.16, "H160–N162": 3.52, "Ti166–N168": 2.99, "N158–H160": 1.02}, "bonded_neighbours_Å": {"N158": "H161 1.02, H160 1.02, Ga157 1.92, Ti166 2.37", "H160": "N158 1.02", "N162": "H165 1.01, Ga157 1.87, Ti166 1.99", "H164": "N168 1.02", "Ti166": "N177 1.95, N195 1.95, N186 1.99, N162 1.99, N158 2.37", "N168": "H164 1.02, C169 1.45, C167 1.45"}, "bader_charges_e": {"N158": -1.4, "H160": 0.44, "N162": -1.49, "H164": 0.45, "Ti166": 2.11, "N168": -1.2}, "gap_eV": {"r²SCAN+rVV10": 2.74, "HSE06-D3(BJ)": 3.74}, "dipole_e_Å": 0.15, "other_bonds_since_the_reactants": "N162–Ti166 formed"}, {"state": "the surface after the step", "is": "a minimum", "lengths_Å": {"Ti166–N158": 2.47, "H160–N162": 3.61, "N158–H160": 1.02}, "stiff_vibrations_per_cm": [1583, 3434, 3513, 3566], "bonded_neighbours_Å": {"N158": "H160 1.02, H161 1.02, Ga157 1.91, Ti166 2.47", "H160": "N158 1.02", "N162": "H165 1.01, Ga157 1.87, Ti166 1.93", "Ti166": "N162 1.93, N195 1.93, N177 1.93, N186 1.98, N158 2.47"}, "bader_charges_e": {"N158": -1.4, "H160": 0.43, "N162": -1.49, "Ti166": 2.08}, "gap_eV": {"r²SCAN+rVV10": 3.15, "HSE06-D3(BJ)": 3.85}, "band_edges_from_the_vacuum_eV": {"r²SCAN+rVV10": {"highest_filled": -4.51, "lowest_empty": -1.36}, "HSE06-D3(BJ)": {"highest_filled": -5.1, "lowest_empty": -1.26}}, "dipole_e_Å": 0.04, "other_bonds_since_the_reactants": "N162–Ti166 formed"}, {"state": "the leaving gas", "is": "a molecule of C₂H₇N", "lengths_Å": {"H164–N168": 1.01}, "bonded_neighbours_Å": {"H164": "N168 1.01", "N168": "H164 1.01, C167 1.45, C169 1.45"}, "bader_charges_e": {"H164": 0.39, "N168": -1.13}, "homo_lumo_gap_eV": {"r²SCAN+rVV10": 5.13, "HSE06-D3(BJ)": 5.6}}]}, "structures": {"about": "Positions in Å of the reacting groups and the atoms that hold them, with the vacuum along +z. The slab is periodic in its plane, so two bonded atoms may be printed a cell apart. The minima and saddles are r²SCAN+rVV10's.", "the path's start": "Ga157 4.35 9.13 14.61; N158 4.53 7.47 15.55; H160 3.93 6.70 15.30; H161 5.47 7.09 15.50; N162 4.37 10.14 16.27; H164 5.14 10.79 16.39; H165 3.51 10.67 16.42; Ti166 4.39 8.32 17.65; C167 7.27 9.34 18.05; N168 6.48 8.30 17.43; C169 7.39 7.25 17.04; H170 7.80 8.99 18.96; H171 8.06 9.72 17.37; H172 6.64 10.18 18.35; H173 8.25 7.64 16.44; H174 6.91 6.47 16.44; H175 7.85 6.74 17.91; C176 4.85 9.05 20.47; N177 4.42 9.54 19.18; C178 4.24 10.97 19.28; H179 4.09 9.23 21.25; H180 5.07 7.98 20.43; H181 5.77 9.56 20.81; H182 3.90 11.41 18.34; H183 5.18 11.49 19.56; H184 3.50 11.23 20.06; C185 1.47 9.38 17.80; N186 2.35 8.36 17.28; C187 1.57 7.21 16.92; H188 2.01 10.28 18.08; H189 0.92 9.05 18.71; H190 0.67 9.67 17.08; H191 2.22 6.39 16.57; H192 0.98 6.81 17.76; H193 0.83 7.42 16.11; C194 5.02 5.40 18.48; N195 4.21 6.59 18.56; C196 3.14 6.37 19.50; H197 5.79 5.48 17.71; H198 5.53 5.17 19.43; H199 4.40 4.51 18.24; H200 2.51 7.26 19.59; H201 2.50 5.52 19.22; H202 3.53 6.14 20.51", "the saddle": "Ga157 4.21 9.17 14.67; N158 4.32 7.54 15.69; H160 3.88 6.68 15.35; H161 5.29 7.29 15.81; N162 4.52 10.04 16.32; H164 5.54 9.51 16.80; H165 4.53 11.03 16.48; Ti166 3.75 8.56 17.72; C167 6.68 9.64 18.73; N168 6.17 8.73 17.72; C169 7.18 7.74 17.47; H170 6.76 9.17 19.73; H171 7.69 10.01 18.48; H172 6.01 10.50 18.83; H173 8.14 8.19 17.15; H174 6.88 7.03 16.68; H175 7.41 7.13 18.36; C176 3.85 9.55 20.54; N177 3.60 9.86 19.15; C178 3.36 11.28 18.99; H179 2.96 9.76 21.16; H180 4.12 8.51 20.66; H181 4.67 10.17 20.94; H182 3.09 11.53 17.97; H183 4.24 11.88 19.27; H184 2.54 11.61 19.65; C185 0.79 9.40 17.69; N186 1.81 8.49 17.24; C187 1.20 7.26 16.79; H188 1.21 10.36 18.00; H189 0.22 8.99 18.56; H190 0.03 9.59 16.90; H191 1.96 6.54 16.46; H192 0.60 6.78 17.58; H193 0.51 7.43 15.94; C194 4.73 5.75 18.55; N195 3.82 6.86 18.66; C196 2.73 6.54 19.56; H197 5.47 5.92 17.78; H198 5.26 5.56 19.50; H199 4.19 4.81 18.31; H200 2.03 7.38 19.63; H201 2.18 5.65 19.24; H202 3.11 6.33 20.58", "the path's end": "Ga157 4.15 9.19 14.69; N158 4.23 7.57 15.73; H160 3.81 6.70 15.41; H161 5.20 7.34 15.92; N162 4.34 10.06 16.33; H164 6.16 9.16 17.05; H165 4.61 11.02 16.51; Ti166 3.53 8.79 17.64; C167 6.97 9.53 18.89; N168 6.51 8.62 17.85; C169 7.52 7.65 17.48; H170 7.07 8.99 19.83; H171 7.94 10.00 18.66; H172 6.22 10.31 19.03; H173 8.47 8.11 17.16; H174 7.16 7.00 16.68; H175 7.75 7.02 18.34; C176 3.93 9.66 20.52; N177 3.65 10.02 19.15; C178 3.52 11.45 19.04; H179 3.08 9.89 21.19; H180 4.15 8.60 20.61; H181 4.79 10.22 20.92; H182 3.30 11.76 18.02; H183 4.45 11.97 19.35; H184 2.72 11.84 19.69; C185 0.76 10.02 17.36; N186 1.60 8.87 17.16; C187 0.81 7.67 17.00; H188 1.37 10.94 17.41; H189 0.18 9.97 18.30; H190 0.03 10.15 16.54; H191 1.46 6.79 16.88; H192 0.14 7.48 17.86; H193 0.16 7.73 16.10; C194 4.53 5.96 18.50; N195 3.64 7.08 18.58; C196 2.58 6.83 19.53; H197 5.30 6.12 17.75; H198 5.03 5.76 19.46; H199 3.99 5.03 18.23; H200 1.91 7.69 19.61; H201 1.97 5.95 19.24; H202 2.97 6.62 20.54"}, "run_times": ["search for the lowest product with the learned potential PET-MAD and D3(BJ), 4 runs (170 to 202 atoms): 854 to 1,481 s each on 16 vCPUs (AMD EPYC).", "first guesses at the step's saddles with the learned potential PET-MAD and D3(BJ), 4 runs (170 to 202 atoms): 449 to 1,197 s each on 16 vCPUs (AMD EPYC, Intel Xeon).", "relaxations with a learned potential, and not DFT, 5 runs (165 to 202 atoms): 38 to 54 s each on one shared H100.", "checks of the proposed structures with the learned potential PET-MAD and D3(BJ), 5 runs (170 to 202 atoms): 75 to 930 s each on 8 vCPUs (AMD EPYC, Intel Xeon).", "r²SCAN+rVV10 relaxation in VASP, with the learned potential PET-MAD choosing the steps, 27 runs (159 to 202 atoms): 414 to 2,449 s each on 32 vCPUs (AMD EPYC, Intel Xeon).", "r²SCAN+rVV10 single point in VASP, after a rough start in RPBE, 30 runs (159 to 202 atoms): 274 to 2,814 s each on 32 vCPUs (AMD EPYC, Intel Xeon).", "r²SCAN+rVV10 relaxation of a molecule in VASP, with the learned potential PET-MAD choosing the steps, 6 runs (4 to 37 atoms): 109 to 5,798 s each on 8 vCPUs (AMD EPYC, Intel Xeon).", "r²SCAN+rVV10 single point of a molecule in VASP, after a rough start in RPBE, 5 runs (4 to 37 atoms): 115 to 748 s each on 8 vCPUs (AMD EPYC, Intel Xeon).", "search for the step's paths with the learned potential PET-MAD and D3(BJ) (202 atoms): 14,739 s on 16 vCPUs (AMD EPYC).", "searches for saddles and their ends with a learned potential, and not DFT, 3 runs (202 atoms): 34 to 542 s each on one shared H100.", "turning groups about their bonds, with no energies: 7 s on 4 vCPUs (Intel Xeon).", "r²SCAN+rVV10 search for saddles and their ends in VASP, with the learned potential PET-MAD choosing the steps (202 atoms): 14,427 s on 32 vCPUs (Intel Xeon).", "rev-vdW-DF2 single point in VASP, after a rough start in RPBE, 6 runs (165 to 202 atoms): 506 to 1,679 s each on 16 vCPUs (AMD EPYC, Intel Xeon).", "RPBE single point in VASP, after a rough start in RPBE, 6 runs (165 to 202 atoms): 233 to 1,104 s each on 16 vCPUs (AMD EPYC, Intel Xeon).", "HSE06-D3(BJ) single point in VASP, after a rough start in RPBE, 6 runs (165 to 202 atoms): 545 to 23,554 s each on 32 vCPUs (AMD EPYC, Intel Xeon).", "rev-vdW-DF2 single point of a molecule in VASP, after a rough start in RPBE, 2 runs (10 to 37 atoms): 48 to 2,376 s each on 8 vCPUs (Intel Xeon).", "RPBE single point of a molecule in VASP, after a rough start in RPBE, 2 runs (10 to 37 atoms): 41 to 480 s each on 8 vCPUs (AMD EPYC, Intel Xeon).", "HSE06-D3(BJ) single point of a molecule in VASP, after a rough start in RPBE, 2 runs (10 to 37 atoms): 34 to 142 s each on 8 vCPUs (Intel Xeon).", "r²SCAN+rVV10 force constants by finite differences in VASP, 5 runs (165 to 202 atoms): 7,061 to 29,485 s each on 32 vCPUs (AMD EPYC).", "r²SCAN+rVV10 force constants by finite differences in VASP, 2 runs (10 to 37 atoms): 3,333 to 10,444 s each on 8 vCPUs (AMD EPYC)."]}